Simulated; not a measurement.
{"formula": "La2Co2AlC", "space_group": "Immm", "property": "relaxed structure and formation energy", "method": {"name": "r²SCAN", "program": "dft", "known_error": "On magnetic metals in our tests, it missed measured formation enthalpies by 0.08 eV per atom and volumes by 2% on average."}, "notes": ["A learned potential took the relaxation's first steps, and DFT finished it. No distortion of lower symmetry was looked for, except any that an order of spins or orbitals brings, so the crystal may be unstable against one.", "The hull is built from a list of measured and predicted phases of these elements, in the same method. Most of those were relaxed by a learned potential and then loosely by DFT, which in a few left the potential's cell as it was.", "In our tests the cohesive energies of 22 transition metals missed by 0.4 eV per atom on average, and a compound carries its elements' errors in proportion.", "The states at the Fermi level are averaged over about 0.1 eV.", "Our list of phases has no other structure of this formula, so none was compared.", "r²SCAN puts the magnetic metals Cr, Fe and Co too low in energy beside many of their compounds, so one that has been made can seem unstable, most of all where that element is among its competing phases. In our tests, the formation energies of CoSb, Co₂P, Zr₂Co, HfCo₂, FeGe, FeSi and Cr₃Si lay about 0.1 to 0.2 eV per atom above measured ones, but those of Pt's alloys with Cr or Fe (CrPt₃, FePt, FePt₃ and Fe₃Pt) lay about as far below."], "caution": "Some of these results are doubtful; see the notes after them.", "values": {"formation_energy_eV_per_atom": -0.308, "energy_above_hull_meV_per_atom": 0, "cohesive_energy_eV_per_atom": 5.06, "band_gap_eV": 0.0, "states_at_fermi_level_per_eV_per_atom": 0.56, "unenhanced_sommerfeld_coefficient_mJ_per_K2_per_mol_of_atoms": 1.32, "density_g_per_cm3": 6.27, "volume_Å3_per_atom": 19.18, "magnetic_order": "antiferromagnetic", "kind_of_order_is_decided_in_this_method": true, "net_moment_μB_per_formula_unit": 0.0, "dimensions_of_bonding": 3, "is_polar": false, "nearest_neighbours_Å": {"Co–C": 1.77, "Co–Al": 2.45, "La–C": 2.72}, "neighbours": {"La": "2 C at 2.72 Å (102° apart), 6 Co (2 at 3.08 and 4 at 3.24 Å), 5 La (1 at 3.43 and 4 at 3.84 Å) and 4 Al (2 at 3.47 and 2 at 3.52 Å)", "Co": "1 C at 1.77 Å, 2 Al at 2.45 Å, 1 Co at 2.48 Å and 6 La (2 at 3.08 and 4 at 3.24 Å)", "Al": "4 Co at 2.45 Å and 8 La (4 at 3.47 and 4 at 3.52 Å)", "C": "2 Co at 1.77 Å (180° apart) and 4 La at 2.72 Å [CCo₂La₄ octahedron, angles 78 to 102°]"}, "lowest_mixture_of_other_formulas": [{"formula": "CoAl", "space_group": "Pm-3m", "share_of_atoms": 0.333, "formation_energy_eV_per_atom": -0.537, "structure_is_from": "the Materials Project"}, {"formula": "La3CoC4", "space_group": "C2/m", "share_of_atoms": 0.333, "formation_energy_eV_per_atom": -0.314, "structure_is_from": "OQMD"}, {"formula": "La4Co", "space_group": "I4_1/amd", "share_of_atoms": 0.227, "formation_energy_eV_per_atom": -0.05, "structure_is_from": "Alexandria"}, {"formula": "LaCo3", "space_group": "R-3m", "share_of_atoms": 0.106, "formation_energy_eV_per_atom": -0.036, "structure_is_from": "Alexandria"}], "energy_above_that_mixture_meV_per_atom": -9}, "structure": {"cell": {"a": 4.216, "b": 6.024, "c": 9.063}, "sites": [["La", "4i", 0, 0, 0.3109], ["Co", "4g", 0, 0.2056, 0], ["Al", "2b", 0, 0.5, 0.5], ["C", "2d", 0.5, 0, 0.5]], "relaxed_in": "r²SCAN", "before_relaxation": {"source": "a calculated one, made by putting other elements into a structure from the Materials Project or the Crystallography Open Database and relaxing it with the learned potential PET-OMat", "space_group": "Immm", "cell": {"a": 4.228, "b": 6.103, "c": 8.9}, "sites": [["La", "4i", 0, 0, 0.3098], ["Co", "4g", 0, 0.2085, 0], ["Al", "2b", 0, 0.5, 0.5], ["C", "2d", 0.5, 0, 0.5]]}}, "notes_on_the_results": {"notes": ["The formation energy is relative to double hcp La, ferromagnetic fcc Co (lower in r²SCAN than its usual form), fcc Al and graphite.", "The relaxed crystal is itself among the listed phases, one built by analogy with a form of Pr₂Co₂SiC.", "DFT often gives a metal weak moments that the real one lacks, so this one's may not be real."]}, "run_times": {"relaxation_and_ground_state": ["The learned potential PET-OMat, first guess at the structure, which DFT may not use (6 atoms): 12 s on 4 vCPUs (AMD EPYC).", "r²SCAN single point, 6 runs (6 atoms): from 18 s (576 k-points, light settings) to 3.6 min (576 k-points, spin-polarised, light settings) on 4 vCPUs (Intel Xeon), summing to 9.6 min.", "r²SCAN single point, 9 runs (12 atoms, spin-polarised): from 27 s (288 k-points, light settings) to 82 s (384 k-points) on 16 vCPUs (Intel Xeon), summing to 8.3 min.", "r²SCAN relaxation (6 atoms, 360 k-points, 10 steps): 4.6 min on 4 vCPUs (Intel Xeon).", "r²SCAN relaxation (12 atoms, 175 k-points, spin-polarised, 6 steps): 2.0 min on 16 vCPUs (Intel Xeon).", "r²SCAN single point with band energies (12 atoms, 384 k-points, bands at 298 k-points, spin-polarised): 70 s on 16 vCPUs (AMD EPYC).", "Together these used 4.0 vCPU-hours."]}}